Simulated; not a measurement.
{"material": "amorphous LaAlO₃", "defect": "Ti in place of La", "method": "These results are calculated by density functional theory, in the hybrid HSE06 unless a key names another functional. The film is modelled by 6 periodic cells, with no surface, which were chosen from 8 for a low energy and a wide gap. First the learned potential PET-MAD-S 1.6 quenched them from the melt at about 60 K/ps, with springs to keep hot anions from pairing. r²SCAN then aged each by keeping whichever of over 100 local disturbances lowered it, and r²SCAN+rVV10 relaxed it to zero stress. Plain r²SCAN then relaxed its atoms once more. Each site is a random La atom of a cell. The film only relaxes about the defect, and isn't melted or annealed with it, so an impurity that was there during growth may be bonded otherwise. Our plane-wave PAW DFT code relaxed each charge at fixed volume and spin, first in r²SCAN (500 eV) from distorted starts and from the neighbouring charges' structures, and then in HSE06 (450 eV) from the best of those, at the k-point (¼, ¼, ¼), with Γ too for the band edges. Spin–orbit coupling and zero-point motion are left out. Charged cells have Kumagai and Oba's correction, and vertical levels that of Gake et al., both in our own code, with the film's dielectric constants from perturbation theory in r²SCAN, at Γ in one to three of its cells.", "known_error": "In our tests, mostly on vacancies, H and main-group guests in oxides and nitrides, a site's thermodynamic level in HSE06 moved by 0.05 eV in VASP at the same structures (root mean square), by 0.2 in a cell four times as large, and by 0.2 with 60% more starts, which moved a mean of six sites by 0.1. Most hardly moved, and a few by 1 eV or more. Those starts moved HSE06's vertical levels by 0.4 eV, and formation energies in both HSE06 and r²SCAN by 0.2, apart from two sites in Si₃N₄. Where we compared them, HSE06's gaps of such cells lay from about 1.5 eV under measured ones (SiO₂ and AlN) to about 1 over (Nb₂O₅), so whether a level near an edge is in a real film's gap isn't settled.", "check_against_measurements": "In HSE06, eleven vertical levels in amorphous oxides were 0.9 eV from measured absorption, photoemission and detrapping energies (root mean square), which misses our bar of 0.6, though an absorption also has the attraction that these leave out. The error in a change was 1.2 eV, against 2.1 for predicting none. HSE06's thermodynamic levels in two silicate glasses failed against redox potentials in melts: under 80% of pairs were in order, and changes were worse than predicting none. A melt compensates each charge and these cells don't, and the errors follow the defect's charge, by about 1 eV for each unit.", "definitions": "A level is the Fermi level at which two relaxed charges are equal in energy, whatever barrier lies between them. A vertical level keeps the atoms of its first charge, and has no attraction between electron and hole. Each method's edges are its own highest filled and lowest empty levels of the same cell with nothing added. They can be tail states, and they and the film's own traps can lie on the miscoordinated atoms that a fast quench leaves. U is the level at which a charge gains an electron less that at which it loses one. It is given only at sites where every carrier is on or beside the defect, and the spin on the Ti changes in both steps with no bond between anions made or broken, so its mean needn't be the difference of the mean levels. A carrier counts as spread if under about half of it lies in a sphere of 15 atoms' volume. So small a cell can't hold a shallow, hydrogen-like state. A state with no unpaired electron is spin-restricted. Each method has its own state of each charge, which is the lowest that it found, except that one with a spread carrier has to be 0.7 eV lower to count, and one with a carrier trapped elsewhere 0.5 eV. Charges that weren't tried can be lower, as the film itself can trap further carriers. A bond is any contact within 0.45 Å of the covalent radii's sum that no third atom bridges at over 80°. Formation energies have the Fermi level at the method's own valence edge, and exchange atoms with ω-Ti and double hcp La. They leave out what the glass itself gained, where undoing the defect shows a gain. If the Ti held all the change, its formal valence would be the charge plus 3. An atom's spin or share is that in its Voronoi cell.", "charges_tried": ["+1", "0", "−1"], "site": "5 of 6", "place_angstrom": [10.64, 4.57, 9.66], "bonds_of_the_La_that_was_there_in_r2scan": "O at 2.31, O at 2.31, O at 2.47, O at 2.49, O at 2.52, O at 2.64 Å", "the_host_cells_atoms_by_number_of_bonds_in_r2scan": {"Al": {"4": 17, "5": 4}, "La": {"5": 2, "6": 3, "7": 13, "8": 3}, "O": {"3": 23, "4": 38, "5": 2}}, "structure_before_relaxing_made_from_the_r2scan_host": {"lattice_angstrom": [[12.096, -0.073, 0.108], [-0.079, 11.02, -0.047], [0.104, -0.046, 11.244]], "positions_angstrom": {"Al1": [0.77, 8.32, 5.55], "Al2": [2.89, 8.77, 4.11], "Al3": [4.6, 5.72, 1.09], "Al4": [5.71, 1.34, 2.55], "Al5": [9.34, 0.6, 2.74], "Al6": [5.94, 9.63, 8.11], "Al7": [11.64, 0.06, 6.78], "Al8": [9.26, 5.46, 4.61], "Al9": [7.1, 4.08, 8.03], "Al10": [11.42, 5.72, 6.35], "Al11": [1.93, 6.3, 7.54], "Al12": [6.08, 7.78, 10.46], "Al13": [5.08, 6.49, 6.6], "Al14": [11.59, 6.5, 3.32], "Al15": [3.02, 8.82, 7.15], "Al16": [7.51, 5.33, 10.33], "Al17": [8.92, 10.6, 7.87], "Al18": [7.37, 9.77, 1.69], "Al19": [12.08, 1.27, 9.54], "Al20": [9.85, -0.16, 10.96], "Al21": [2.77, 9.16, 10.23], "La22": [2.31, 1.0, 4.18], "La23": [2.7, 2.01, 0.45], "La24": [9.86, 9.1, 4.39], "La25": [9.48, 7.28, 0.85], "La26": [8.74, 2.22, 5.39], "La27": [1.43, 6.04, 11.43], "La28": [11.6, 3.18, 2.11], "La29": [7.63, 3.83, 2.19], "La30": [2.76, 5.39, 3.71], "La31": [8.23, 7.25, 7.61], "La32": [3.66, 0.78, 8.26], "La33": [4.22, 4.38, 9.4], "La34": [6.47, 6.92, 3.92], "La35": [6.75, 1.45, 10.27], "La36": [4.19, 9.48, 1.5], "La37": [0.3, 10.07, 1.31], "La38": [5.9, 10.49, 5.09], "La39": [1.32, 3.11, 7.17], "La40": [5.02, 3.24, 5.57], "La41": [11.62, 8.39, 9.1], "O42": [11.49, 2.68, 8.63], "O43": [7.3, 10.29, 7.16], "O44": [4.6, 9.65, 7.0], "O45": [2.32, 9.49, 5.63], "O46": [11.35, 8.01, 2.48], "O47": [9.45, 2.34, 2.91], "O48": [8.75, 7.04, 5.16], "O49": [3.62, 3.14, 7.52], "O50": [7.16, 2.69, 7.01], "O51": [4.24, 8.27, 10.6], "O52": [6.11, 10.66, 2.53], "O53": [11.71, 9.58, 5.78], "O54": [2.76, 3.28, 4.66], "O55": [4.47, 2.16, 10.04], "O56": [4.62, 8.75, 3.91], "O57": [11.27, 0.91, 11.1], "O58": [-0.23, -0.1, 8.42], "O59": [3.54, 6.91, 1.84], "O60": [8.41, 5.06, 8.61], "O61": [12.29, 3.92, 11.41], "O62": [4.32, 0.97, 5.65], "O63": [11.53, 6.98, 5.07], "O64": [2.51, 9.65, 8.6], "O65": [7.77, 4.57, 4.43], "O66": [1.98, 5.44, 9.04], "O67": [6.65, 3.78, 9.73], "O68": [1.1, 1.65, 2.17], "O69": [12.77, 1.2, 6.09], "O70": [11.29, 6.51, 10.73], "O71": [5.56, -0.17, 9.3], "O72": [1.31, 8.35, 10.8], "O73": [10.83, -0.25, 2.89], "O74": [5.66, 6.04, -0.34], "O75": [2.19, 9.79, 2.88], "O76": [5.73, 5.24, 2.34], "O77": [1.04, 5.3, 6.37], "O78": [2.63, 10.62, 0.06], "O79": [8.4, 11.07, 4.15], "O80": [8.85, 0.26, 9.56], "O81": [6.43, 9.0, 0.47], "O82": [10.46, 9.27, 11.1], "O83": [8.1, 8.48, 2.64], "O84": [10.34, 4.51, 5.63], "O85": [10.87, 6.28, 7.9], "O86": [10.03, 5.63, 3.01], "O87": [1.72, 1.71, 9.43], "O88": [9.61, 9.0, 7.96], "O89": [6.29, 7.61, 6.07], "O90": [1.84, 7.41, 4.37], "O91": [8.64, 4.79, 0.24], "O92": [3.54, 7.05, 7.26], "O93": [5.81, 5.16, 7.52], "O94": [4.0, 1.18, 2.36], "O95": [3.38, 4.54, 0.5], "O96": [6.25, 8.08, 8.74], "O97": [9.91, 0.51, 6.69], "O98": [7.94, 7.06, 10.34], "O99": [1.18, 7.84, 7.22], "O100": [4.66, 5.67, 5.09], "O101": [8.62, 0.02, 1.17], "O102": [6.44, 2.14, 1.2], "O103": [12.73, 5.33, 2.68], "O104": [6.43, 2.05, 4.0], "Ti105": [10.64, 4.57, 9.66]}}, "gap_in_hse06_ev": 5.19, "gap_in_r2scan_ev": 4.09, "levels": [{"charges": "+1/0", "above_valence_edge_in_hse06_ev": 3.43, "below_conduction_edge_in_hse06_ev": 1.76, "above_valence_edge_in_r2scan_ev": 2.89}, {"charges": "0/−1", "above_valence_edge_in_hse06_ev": 4.55, "below_conduction_edge_in_hse06_ev": 0.65, "above_valence_edge_in_r2scan_ev": 3.84}], "vertical_levels": [{"from_charge": "+1", "to_charge": "0", "above_valence_edge_in_hse06_ev": 5.08, "below_conduction_edge_in_hse06_ev": 0.11}, {"from_charge": "0", "to_charge": "+1", "above_valence_edge_in_hse06_ev": 1.87, "below_conduction_edge_in_hse06_ev": 3.33}, {"from_charge": "−1", "to_charge": "0", "above_valence_edge_in_hse06_ev": 3.06, "below_conduction_edge_in_hse06_ev": 2.14}], "u_by_charge_in_hse06_ev": {"0": 1.11}, "gained_by_the_glass_itself_in_hse06_ev": 0.02, "gained_by_the_glass_itself_in_r2scan_ev": 0.12, "states_in_hse06": [{"charge": "+1", "unpaired_electrons": 0, "lowest_of_the_charges_tried_at_fermi_levels": "below 3.43 eV", "formation_energy_in_r2scan_ev": -0.72, "correction_included_in_hse06_ev": -0.04, "bonds_of_the_added_Ti": "O at 1.84, O at 1.85, O at 1.93, O at 1.98, O at 2.18 Å", "unpaired_electrons_tried_in_either_method": [0], "starts": {"HSE06": 1, "r²SCAN": 8}, "largest_force_ev_per_angstrom": 0.014, "relaxed_positions_of_atoms_that_moved_over_0.15_angstrom": {"Al7": [11.63, 0.2, 6.79], "Al9": [7.29, 4.07, 7.96], "Al10": [11.59, 5.67, 6.24], "Al12": [5.72, 7.96, 10.44], "Al16": [7.43, 5.41, 10.59], "Al19": [11.86, 1.56, 9.72], "Al21": [2.53, 9.2, 10.22], "La25": [9.66, 7.11, 0.88], "La27": [1.48, 5.81, 11.32], "La28": [11.68, 3.17, 2.24], "La29": [7.47, 3.72, 2.33], "La30": [2.9, 5.47, 3.63], "La33": [4.33, 4.38, 9.29], "La39": [1.2, 3.22, 7.46], "La41": [11.69, 8.72, 8.96], "O42": [11.2, 3.22, 9.08], "O50": [6.99, 2.64, 7.04], "O51": [4.04, 8.39, 10.52], "O53": [11.75, 9.65, 5.92], "O54": [2.99, 3.28, 4.3], "O57": [11.12, 0.95, 11.2], "O58": [-0.42, 0.2, 8.47], "O59": [3.45, 6.95, 1.66], "O60": [8.91, 4.62, 7.85], "O61": [13.02, 3.52, 11.76], "O64": [2.36, 9.73, 8.57], "O66": [2.11, 5.35, 8.96], "O67": [6.96, 3.92, 9.72], "O68": [1.03, 1.52, 2.26], "O69": [12.77, 1.37, 6.17], "O70": [11.14, 5.7, 10.65], "O72": [1.12, 8.24, 10.64], "O74": [5.71, 6.25, -0.38], "O76": [5.52, 5.25, 2.42], "O77": [1.2, 5.29, 6.3], "O78": [2.38, 10.61, 0.09], "O84": [10.58, 4.49, 5.46], "O85": [11.1, 6.1, 7.9], "O86": [10.17, 5.68, 2.99], "O87": [1.52, 1.86, 9.4], "O91": [8.08, 5.34, 0.89], "O93": [6.03, 5.3, 7.59], "O94": [3.97, 1.03, 2.27], "O95": [3.53, 4.6, 0.3], "O96": [6.47, 8.16, 8.89], "O98": [8.73, 6.26, 9.78], "Ti105": [10.37, 4.96, 9.14]}}, {"charge": "0", "unpaired_electrons": 1, "carriers": "on or beside the defect", "lowest_of_the_charges_tried_at_fermi_levels": "above 3.43 eV and below 4.55 eV", "formation_energy_in_r2scan_ev": 2.18, "bonds_of_the_added_Ti": "O at 1.91, O at 1.98, O at 1.98, O at 2.02 Å", "atoms_with_most_spin": [{"atom": "Ti105", "spin": 0.86}], "unpaired_electrons_tried_in_either_method": [1], "starts": {"HSE06": 1, "r²SCAN": 14}, "largest_force_ev_per_angstrom": 0.042, "relaxed_positions_of_atoms_that_moved_over_0.15_angstrom": {"Al9": [7.29, 4.07, 7.98], "Al12": [5.73, 7.95, 10.43], "Al16": [7.42, 5.43, 10.58], "Al19": [11.93, 1.41, 9.68], "Al21": [2.54, 9.19, 10.22], "La25": [9.62, 7.06, 0.8], "La27": [1.45, 5.82, 11.32], "La29": [7.49, 3.7, 2.34], "La30": [2.89, 5.45, 3.64], "La39": [1.19, 3.2, 7.46], "La41": [11.6, 8.53, 8.97], "O42": [11.31, 3.0, 9.03], "O50": [7.02, 2.63, 7.06], "O51": [4.04, 8.36, 10.55], "O54": [2.97, 3.27, 4.35], "O58": [-0.38, 0.05, 8.47], "O60": [8.9, 4.65, 7.97], "O61": [13.02, 3.5, 11.74], "O65": [7.87, 4.46, 4.51], "O66": [2.12, 5.38, 8.99], "O67": [6.92, 3.94, 9.73], "O68": [1.04, 1.52, 2.28], "O69": [12.79, 1.32, 6.2], "O70": [11.2, 5.75, 10.62], "O72": [1.12, 8.24, 10.66], "O74": [5.68, 6.24, -0.34], "O76": [5.56, 5.24, 2.42], "O78": [2.39, 10.59, 0.11], "O82": [10.42, 9.15, 11.01], "O84": [10.56, 4.5, 5.53], "O91": [8.16, 5.17, 0.81], "O93": [6.03, 5.28, 7.58], "O94": [3.97, 1.02, 2.29], "O95": [3.51, 4.6, 0.34], "O96": [6.38, 8.16, 8.85], "O98": [8.48, 6.61, 9.91], "Ti105": [10.51, 4.82, 9.11]}}, {"charge": "−1", "unpaired_electrons": 2, "carriers": "on or beside the defect", "lowest_of_the_charges_tried_at_fermi_levels": "above 4.55 eV", "formation_energy_in_r2scan_ev": 6.02, "correction_included_in_hse06_ev": 0.19, "bonds_of_the_added_Ti": "O at 2.00, O at 2.15, O at 2.16, O at 2.18, O at 2.58 Å", "atoms_with_most_spin": [{"atom": "Ti105", "spin": 1.59}], "other_minima": [{"uncorrected_energy_over_this_in_hse06_ev": 0.26, "unpaired_electrons": 2}], "unpaired_electrons_tried_in_either_method": [0, 2], "starts": {"HSE06": 2, "r²SCAN": 15}, "largest_force_ev_per_angstrom": 0.02, "relaxed_positions_of_atoms_that_moved_over_0.15_angstrom": {"Al4": [5.6, 1.24, 2.44], "Al12": [5.73, 7.94, 10.43], "Al16": [7.43, 5.34, 10.58], "Al19": [11.92, 1.29, 9.68], "Al20": [9.78, -0.29, 11.01], "Al21": [2.54, 9.2, 10.22], "La25": [9.62, 7.01, 0.79], "La26": [8.97, 2.61, 5.86], "La27": [1.37, 5.83, 11.27], "La28": [11.67, 3.15, 2.27], "La29": [7.5, 3.63, 2.41], "La30": [2.88, 5.45, 3.62], "La31": [8.29, 7.09, 7.52], "La39": [1.12, 3.22, 7.54], "O42": [11.25, 2.86, 9.06], "O50": [6.92, 2.57, 7.06], "O51": [4.03, 8.33, 10.56], "O54": [2.94, 3.28, 4.31], "O57": [11.23, 0.72, 11.21], "O58": [-0.37, -0.05, 8.48], "O59": [3.69, 7.03, 1.85], "O60": [8.84, 4.39, 7.61], "O61": [12.96, 3.51, 11.74], "O65": [7.9, 4.48, 4.54], "O66": [2.11, 5.39, 8.98], "O67": [6.91, 3.88, 9.7], "O68": [1.03, 1.53, 2.29], "O69": [12.75, 1.33, 6.24], "O70": [11.28, 5.99, 10.57], "O72": [1.13, 8.27, 10.69], "O74": [5.73, 6.22, -0.33], "O76": [5.61, 5.19, 2.43], "O78": [2.4, 10.59, 0.11], "O79": [8.3, 10.85, 4.15], "O82": [10.31, 9.08, 11.02], "O83": [8.09, 8.33, 2.55], "O84": [10.57, 4.5, 5.42], "O85": [10.77, 6.37, 7.74], "O91": [8.15, 5.1, 0.82], "O93": [5.95, 5.24, 7.59], "O94": [3.9, 1.02, 2.25], "O95": [3.5, 4.66, 0.38], "O96": [6.4, 8.14, 8.85], "O98": [8.56, 6.32, 9.75], "O104": [6.21, 1.99, 3.9], "Ti105": [10.45, 4.7, 9.05]}}]}